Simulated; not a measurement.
{"formula": "ZnTiO3", "space_group": "R-3", "property": "pair of antisites", "of": {"defect": "Ti and Zn on each other's sites", "charge": 0}, "method": {"name": "r²SCAN supercell, relaxed in a fixed cell", "program": "dft", "known_error": "It wasn't checked against measurement; in seven tests a larger cell changed it by up to 0.34 eV, and may change it by more where the two atoms aren't neighbours or leave their sites."}, "notes": ["Two nearby atoms of unlike elements, from among Ti and Zn, were exchanged in a supercell of 80 atoms that repeats every 10.1 Å, and all atoms were relaxed in the fixed cell.", "Only the neutral defect was calculated, though in a crystal with a gap a charged one may cost less.", "The remaining notes are on the crystal's structure and ground state.", "In a wide-gap oxide of Ti, V, Nb, Ta, Mo or W, the gap in r²SCAN is typically 0 to 15% below the measured edge of absorption, by our tests."], "caution": "The crystal's structure or ground state is in some doubt; see the notes after the results.", "structure": {"cell": {"a": 5.071, "c": 13.874}, "sites": [["Zn", "6c", 0, 0, 0.1395], ["Ti", "6c", 0, 0, 0.3542], ["O", "18f", 0.0163, 0.3702, 0.9209]], "relaxed_in": "r²SCAN", "starting_structure": "a calculated one from the Materials Project"}, "values": {"energy_to_exchange_two_nearby_atoms_eV": 0.99}, "ground_state": {"method": "r²SCAN", "program": "dft", "energy_above_hull_meV_per_atom": 9, "magnetic_order": "none"}, "notes_on_the_results": {"notes": ["The cheapest pair is Ti–Zn (3.36 Å), whose exchange takes 0.99 eV.", "The mean distance to the atoms that were nearest to each site goes from 1.98 to 2.12 Å with Zn on Ti's site (6 O, which end at 1.96 to 2.29 Å) and from 2.12 to 2.00 Å with Ti on Zn's site (6 O, which end at 1.82 to 2.14 Å).", "The crystal's gap in r²SCAN is 3.48 eV, and the swap leaves no level deep in it, and no free electrons or holes. Its empty levels lie down to about 0.2 eV under the conduction band, and its filled levels lie up to about 0.3 eV above the valence band.", "A learned potential (PET-OMat) gave DFT its first guesses, and found no other low minimum by pushing the atoms around this pair, leaving aside any in which it goes back. Also relaxed: Ti–Zn (2.98 Å), 0.04 eV higher.", "The remaining notes are on the crystal's structure and ground state.", "Only estimates put some other structures of this formula higher, so one may still be lower. They rest partly on a stored DFT result in the DFT code's r²SCAN, and partly on structures that a learned potential relaxed, and DFT didn't."]}, "run_times": {"this_property": ["The learned potential PET-OMat, relaxations of a supercell with an antisite pair (80 atoms, 2 defect positions): 35 s on 16 vCPUs (Intel Xeon).", "r²SCAN relaxation in a fixed cell, 3 runs (80 atoms, 2×2×2 k-mesh): from 19 s (6 steps) to 27 s (5 steps) on 16 vCPUs (AMD EPYC), summing to 73 s.", "r²SCAN single point, 6 runs (80 atoms): from 14 s (25 k-points) to 62 s (2×2×2 k-mesh, spin-polarised) on 16 vCPUs (AMD EPYC), summing to 3.8 min.", "r²SCAN single point, 2 runs (10 atoms): 5 s (200 k-points) and 5 s (4×4×4 k-mesh) on 4 vCPUs (AMD EPYC).", "Together these used 91 vCPU-minutes.", "Its runs, timed or not, include those on the perfect crystal."]}}